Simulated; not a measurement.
{"material": "amorphous SiO₂/largely crystalline HfO₂ with an oxide layer of 50% Nb and 50% P", "family": "dipole layers between amorphous silica and largely crystalline hafnia", "design": {"dopant": "P", "codopant": "Nb", "share": 50}, "added_cations_1e14_per_cm2": {"Nb": 3.63, "P": 3.63}, "method": "Learned potentials made this structure. NEP89 quenched the two films, and PET-MAD relaxed them, and then, with every mass set to 25 u, melted the middle of the stack at 5000 K, held it at 3200 K for 4.5 ps, cooled it to 1400 K in 9 ps and then to 100 K, and relaxed it. r²SCAN at 500 eV (PAW, Γ point, dipole correction) then relaxed it for up to 12 steps, towards 0.12 eV/Å. Atoms tagged 0 stayed where the potentials put them, and those tagged 2 moved as one body. The undoped stacks' and crystalline oxides' values were calculated beforehand in the DFT code, with the same PAW files. A threshold shift is the vacuum step of a blank, which is the same stack with a layer of HfO₂, less this stack's. In trials with P alone, no chain of bonds joined the silica to the hafnia in 3 of 16 cells. The shift of such a cell is that of two separate faces with the oxide between them, and not of a bonded gate stack.", "check_against_measurements": "This method missed its check: for six elements, differences between mean shifts were 0.32 V off, where 0.25 was allowed and predicting no change gives 0.44. That supports a large change's direction, and not its size. The other quantities are unchecked. No measured shift was compared for Nb. No measured shift was compared for P.", "limits": "There is no silicon channel, gate metal or fixed charge, and the layer was put at the interface by hand. The potentials have no explicit long-range electrostatics. PET-MAD's energies favour large dipoles more than r²SCAN's do, so it probably exaggerates differences between layers. The slab's free faces can set its gap. The melt's height is fixed by an assumed volume for each oxide, which the added thickness mostly repeats.", "note": "This is one small glass. Its step scatters from glass to glass by 0.6 to 1.2 V, depending on the layer, so only the mean of many is a prediction. A state's shares are as the DFT code divides it among the atoms, and another division would give other shares.", "zero_of_the_shifts": "The blank only adds HfO₂ to HfO₂, which should shift nothing, yet its vacuum step lies 0.26 ± 0.05 V from that of the stack with no layer, for an unknown cause. So the zero of these shifts is unsure by about that much, and those from the blank were mostly more negative than the measured ones.", "threshold_shift_of_all_cells_V": {"mean": -0.368, "standard_error": 0.099, "cells": 125, "mean_from_the_stack_with_no_layer": -0.098}, "r2SCAN": {"vacuum_step_hafnia_less_silica_eV": -1.406, "slab_gap_eV": 3.679, "highest_filled_state_shares": {"Si": 0.0, "O": 0.95, "Hf": 0.05, "Nb": 0.0, "P": 0.0}, "lowest_empty_state_shares": {"Si": 0.0, "O": 0.33, "Hf": 0.06, "Nb": 0.61, "P": 0.0}, "threshold_shift_V": -0.569, "largest_force_left_eV_per_angstrom": 0.092, "dopants": {"Nb": {"effective_coordination_number": 4.7, "oxygen_bond_angstrom": 1.921, "share_of_its_oxygens_on_Si": 0.21, "share_of_its_oxygens_on_Hf": 0.53}, "P": {"effective_coordination_number": 3.89, "oxygen_bond_angstrom": 1.536, "share_of_its_oxygens_on_Si": 0.13, "share_of_its_oxygens_on_Hf": 0.47}}, "Si_O_Si_bridges": 44, "oxygens_on_one_Si": 8, "O_O_bonds": 0}, "structure_from_the_learned_potentials": {"cell_angstrom": [10.5, 10.5, 30.0], "elements": "Si Si O O O Si O Si Si O O Si O O Si O O O O O O Si O O Si Si Si Si O O O Si O O O O Si O Si O O O O O Si O O O Si O O Si O Si O O Si O O O Si O Si O O O O O Si O Si O O O O Hf O Hf O Hf O O Hf O Hf Hf O O Hf O O O Hf O Hf O Hf O O O Hf O Hf O Hf Hf O Hf O O O O O O O O O O O O Hf O O O O Hf Hf O O Hf O O O Hf Hf Hf O Hf O O Hf O O O Nb P O O O O P O O Nb O O O O O O Nb O O Nb O P O O O P O O", "tags": "0110110001000111101101101011110110011101111111001001001110100000110001002121111122221222211212122111112211122121112121212212121212222122211122111111111111111111111111111111", "positions_angstrom": [[5.265, 9.789, 6.183], [7.532, 5.785, 9.233], [2.831, 4.505, 12.204], [4.364, 3.748, 6.588], [8.596, 5.317, 10.36], [1.841, 7.084, 15.088], [2.082, 4.79, 7.239], [4.171, 7.804, 8.197], [0.012, 1.104, 6.91], [3.061, 9.604, 11.923], [4.382, 6.175, 7.916], [0.307, 8.926, 5.919], [2.952, 1.602, 7.393], [8.06, 4.371, 18.952], [8.759, 9.426, 10.828], [8.907, 1.444, 12.495], [0.461, 7.704, 15.722], [5.263, 8.869, 7.561], [8.614, 7.219, 14.831], [9.707, 2.929, 10.612], [6.665, 4.502, 8.709], [3.551, 8.204, 11.256], [1.815, 2.941, 9.128], [0.81, 10.486, 6.022], [10.16, 0.429, 12.846], [8.231, 9.89, 6.156], [1.807, 5.771, 12.152], [6.453, 7.538, 11.473], [2.649, 7.865, 17.748], [1.068, 0.875, 12.124], [0.596, 0.721, 8.408], [8.552, 1.857, 10.957], [2.935, 8.277, 15.155], [3.448, 6.298, 5.547], [4.139, 8.991, 5.257], [7.311, 8.899, 11.368], [2.544, 0.6, 11.542], [7.121, 2.535, 10.571], [2.056, 1.378, 8.726], [2.466, 7.02, 11.355], [9.299, 8.35, 9.737], [2.138, 5.804, 16.085], [6.514, 6.781, 10.04], [5.02, 3.509, 13.202], [9.986, 4.49, 10.302], [3.465, 1.87, 11.983], [1.498, 8.148, 5.128], [10.365, 4.466, 8.715], [9.55, 7.092, 16.143], [6.758, 9.815, 5.497], [2.825, 8.132, 7.338], [6.026, 3.299, 9.639], [8.307, 6.558, 8.008], [2.994, 7.885, 5.731], [3.938, 8.284, 9.695], [2.694, 0.555, 9.922], [3.968, 3.405, 11.933], [8.932, 0.849, 6.547], [9.765, 9.515, 12.099], [9.318, 9.075, 5.229], [3.603, 5.219, 6.808], [0.397, 2.699, 6.8], [4.455, 2.186, 7.195], [5.073, 0.924, 6.358], [4.847, 3.81, 10.642], [0.527, 5.219, 11.312], [5.297, 2.321, 8.594], [10.45, 8.149, 7.337], [1.056, 3.74, 7.908], [4.947, 7.822, 11.982], [9.045, 8.014, 8.166], [8.076, 9.159, 7.589], [2.08, 5.63, 24.813], [10.31, 1.856, 17.965], [9.075, 5.63, 24.809], [7.489, 5.47, 20.603], [1.917, 6.857, 21.065], [2.091, 8.21, 19.614], [6.538, 2.565, 20.744], [5.444, 8.67, 19.486], [9.068, 2.821, 24.869], [2.074, 0.38, 24.819], [0.326, 1.672, 24.447], [0.33, 0.418, 22.863], [7.137, 9.462, 16.765], [9.082, 9.509, 23.349], [9.08, 0.381, 24.82], [0.325, 3.144, 23.06], [3.827, 6.92, 24.445], [4.03, 2.809, 20.367], [3.461, 9.82, 19.164], [5.577, 8.07, 24.872], [7.366, 0.622, 20.518], [5.573, 0.379, 24.805], [6.853, 2.442, 17.058], [7.335, 0.413, 22.862], [2.078, 4.257, 23.341], [9.186, 4.296, 21.191], [9.204, 6.788, 20.704], [1.374, 10.208, 16.873], [3.284, 9.406, 16.807], [1.722, 1.499, 20.244], [9.072, 4.255, 23.343], [7.313, 5.666, 22.863], [0.396, 5.528, 20.72], [3.452, 0.714, 20.635], [7.412, 5.195, 15.782], [5.57, 4.26, 23.345], [2.08, 2.822, 24.87], [8.752, 7.784, 17.392], [2.077, 8.072, 24.871], [6.32, 8.234, 15.253], [2.069, 9.679, 21.267], [5.708, 9.818, 21.151], [7.332, 8.39, 23.06], [0.253, 9.229, 19.409], [5.572, 5.628, 24.823], [8.869, 9.68, 21.095], [3.815, 0.411, 22.858], [9.285, 1.686, 20.686], [5.578, 9.501, 23.342], [5.57, 2.82, 24.87], [6.931, 7.226, 19.697], [3.828, 8.386, 23.052], [5.248, 8.955, 17.48], [3.822, 1.67, 24.439], [8.908, 8.269, 19.444], [3.824, 3.134, 23.044], [5.587, 3.345, 18.426], [7.326, 6.919, 24.447], [0.33, 8.39, 23.05], [0.332, 5.667, 22.858], [7.32, 3.14, 23.05], [0.305, 0.276, 20.763], [0.33, 6.924, 24.441], [2.079, 9.508, 23.343], [3.831, 5.663, 22.861], [3.662, 5.527, 20.792], [2.036, 4.377, 21.28], [8.962, 10.312, 16.625], [7.323, 1.674, 24.441], [9.082, 8.07, 24.872], [5.588, 4.953, 21.108], [4.13, 7.411, 20.165], [6.808, 6.636, 14.56], [5.384, 2.562, 19.716], [3.513, 1.258, 16.381], [6.989, 6.59, 12.701], [1.556, 6.381, 13.639], [7.378, 9.632, 18.93], [4.816, 3.964, 14.664], [7.832, 1.718, 18.678], [5.324, 1.028, 19.386], [1.727, 5.216, 17.815], [3.205, 5.315, 18.805], [5.761, 3.209, 15.534], [8.651, 3.144, 16.341], [10.306, 0.337, 14.426], [0.717, 6.578, 18.842], [3.363, 3.502, 15.052], [0.025, 0.768, 16.338], [9.218, 4.357, 14.157], [5.033, 5.478, 14.709], [9.341, 2.98, 19.228], [8.606, 0.418, 10.172], [8.807, 4.477, 15.555], [2.4, 3.35, 17.352], [1.312, 2.177, 15.478], [9.772, 5.439, 16.433], [2.654, 2.478, 16.126], [0.4, 4.163, 19.059], [6.442, 0.701, 16.347]]}, "structure_after_r2SCAN": {"cell_angstrom": [10.5, 10.5, 30.0], "elements": "Si Si O O O Si O Si Si O O Si O O Si O O O O O O Si O O Si Si Si Si O O O Si O O O O Si O Si O O O O O Si O O O Si O O Si O Si O O Si O O O Si O Si O O O O O Si O Si O O O O Hf O Hf O Hf O O Hf O Hf Hf O O Hf O O O Hf O Hf O Hf O O O Hf O Hf O Hf Hf O Hf O O O O O O O O O O O O Hf O O O O Hf Hf O O Hf O O O Hf Hf Hf O Hf O O Hf O O O Nb P O O O O P O O Nb O O O O O O Nb O O Nb O P O O O P O O", "tags": "0110110001000111101101101011110110011101111111001001001110100000110001002121111122221222211212122111112211122121112121212212121212222122211122111111111111111111111111111111", "positions_angstrom": [[5.265, 9.789, 6.183], [7.557, 5.769, 9.235], [2.895, 4.336, 12.219], [4.364, 3.748, 6.588], [8.618, 5.278, 10.361], [2.025, 6.668, 15.11], [2.082, 4.79, 7.239], [4.171, 7.804, 8.197], [0.012, 1.104, 6.91], [3.048, 9.505, 11.903], [4.382, 6.175, 7.916], [0.307, 8.926, 5.919], [2.952, 1.602, 7.393], [8.262, 3.816, 18.856], [8.768, 9.364, 10.843], [8.944, 1.376, 12.47], [0.68, 7.276, 15.824], [5.263, 8.869, 7.561], [8.876, 6.739, 14.768], [9.714, 2.863, 10.568], [6.665, 4.502, 8.709], [3.582, 8.101, 11.276], [1.818, 2.939, 9.127], [0.81, 10.486, 6.022], [10.196, 0.363, 12.824], [8.231, 9.89, 6.156], [1.873, 5.597, 12.144], [6.494, 7.449, 11.508], [2.915, 7.362, 17.681], [1.108, 0.829, 12.128], [0.596, 0.721, 8.408], [8.562, 1.795, 10.941], [3.16, 7.82, 15.115], [3.448, 6.298, 5.547], [4.139, 8.991, 5.257], [7.366, 8.802, 11.458], [2.565, 0.51, 11.521], [7.143, 2.5, 10.55], [2.056, 1.378, 8.726], [2.544, 6.877, 11.405], [9.299, 8.31, 9.735], [2.35, 5.326, 16.018], [6.542, 6.76, 10.042], [5.178, 3.298, 13.114], [9.997, 4.43, 10.297], [3.547, 1.733, 11.956], [1.498, 8.148, 5.128], [10.365, 4.466, 8.715], [9.77, 6.594, 16.113], [6.758, 9.815, 5.497], [2.825, 8.132, 7.338], [6.055, 3.282, 9.628], [8.307, 6.558, 8.008], [2.994, 7.885, 5.731], [3.938, 8.225, 9.709], [2.686, 0.517, 9.9], [4.044, 3.266, 11.914], [8.932, 0.849, 6.547], [9.826, 9.46, 12.058], [9.318, 9.075, 5.229], [3.603, 5.219, 6.808], [0.397, 2.699, 6.8], [4.455, 2.186, 7.195], [5.073, 0.924, 6.358], [4.874, 3.77, 10.63], [0.584, 5.105, 11.29], [5.297, 2.321, 8.594], [10.45, 8.149, 7.337], [1.056, 3.74, 7.908], [4.991, 7.76, 11.996], [9.045, 8.014, 8.166], [8.076, 9.159, 7.589], [2.299, 5.002, 24.741], [10.54, 1.345, 17.892], [9.294, 5.002, 24.738], [7.699, 4.888, 20.527], [2.155, 6.252, 20.995], [2.335, 7.623, 19.544], [6.79, 1.995, 20.644], [5.674, 8.089, 19.418], [9.288, 2.193, 24.797], [2.293, -0.248, 24.747], [0.545, 1.044, 24.375], [0.549, -0.21, 22.792], [7.42, 8.986, 16.75], [9.301, 8.881, 23.278], [9.299, -0.247, 24.749], [0.545, 2.516, 22.989], [4.046, 6.292, 24.373], [4.281, 2.208, 20.281], [3.697, 9.262, 19.115], [5.796, 7.442, 24.8], [7.592, 0.034, 20.461], [5.792, -0.248, 24.734], [7.129, 1.978, 16.934], [7.554, -0.215, 22.791], [2.297, 3.63, 23.27], [9.398, 3.671, 21.098], [9.431, 6.178, 20.648], [1.664, 9.75, 16.784], [3.548, 8.921, 16.763], [1.957, 0.902, 20.208], [9.292, 3.627, 23.272], [7.532, 5.038, 22.791], [0.63, 4.935, 20.649], [3.696, 0.125, 20.587], [7.701, 4.681, 15.644], [5.789, 3.632, 23.274], [2.299, 2.194, 24.798], [8.927, 7.202, 17.368], [2.296, 7.444, 24.799], [6.566, 7.758, 15.261], [2.298, 9.074, 21.2], [5.919, 9.223, 21.091], [7.551, 7.762, 22.988], [0.485, 8.639, 19.347], [5.792, 5.0, 24.752], [9.1, 9.07, 21.048], [4.034, -0.217, 22.786], [9.504, 1.068, 20.6], [5.797, 8.873, 23.27], [5.789, 2.192, 24.798], [7.161, 6.653, 19.654], [4.047, 7.758, 22.98], [5.512, 8.481, 17.442], [4.041, 1.043, 24.367], [9.144, 7.677, 19.408], [4.043, 2.506, 22.973], [5.801, 2.749, 18.327], [7.546, 6.291, 24.375], [0.549, 7.762, 22.978], [0.551, 5.039, 22.786], [7.539, 2.512, 22.979], [0.54, -0.324, 20.695], [0.549, 6.296, 24.369], [2.298, 8.88, 23.272], [4.051, 5.035, 22.789], [3.884, 4.931, 20.707], [2.258, 3.773, 21.202], [9.291, 9.704, 16.612], [7.542, 1.046, 24.369], [9.301, 7.442, 24.801], [5.81, 4.364, 21.028], [4.359, 6.823, 20.087], [7.048, 6.204, 14.514], [5.628, 1.964, 19.618], [3.856, 0.787, 16.328], [7.028, 6.397, 12.654], [1.59, 6.1, 13.65], [7.631, 9.08, 18.898], [5.068, 3.554, 14.631], [8.071, 1.191, 18.562], [5.589, 0.429, 19.32], [1.934, 4.657, 17.723], [3.407, 4.767, 18.725], [6.056, 2.701, 15.356], [8.939, 2.641, 16.2], [10.302, 0.16, 14.392], [0.956, 6.015, 18.773], [3.641, 3.047, 15.039], [0.269, 0.292, 16.297], [9.548, 3.893, 14.042], [5.279, 5.06, 14.812], [9.535, 2.43, 19.188], [8.569, 0.346, 10.176], [9.099, 3.984, 15.428], [2.599, 2.812, 17.275], [1.647, 1.615, 15.358], [10.038, 4.939, 16.348], [2.945, 1.958, 16.054], [0.593, 3.611, 18.978], [6.777, 0.221, 16.256]]}, "run_times": ["melt and quench of 2 cells with the learned potential PET-MAD, 64 runs (172 atoms): 2,159 to 6,848 s each on 4 vCPUs (AMD EPYC, Intel Xeon).", "r²SCAN relaxation, 127 runs (172 atoms): 137 to 785 s each on 16 vCPUs (AMD EPYC, Intel Xeon).", "HSE06 single point, 4 runs (172 atoms): 536 to 922 s each on 16 vCPUs (AMD EPYC, Intel Xeon)."]}